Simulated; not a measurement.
{"formula": "Ti3Rh12Sn", "space_group": "P4/mmm", "property": "optical response and colour of a metal", "method": {"name": "r²SCAN", "program": "dft", "known_error": "In our tests on 21 metals, its reflectance near 633 nm missed the measured one by 4 percentage points in the median, but by 19 to 28 in copper, TiN and AuAl₂, and in an earlier test by 38 in VN."}, "notes": ["The spectrum is that of independent particles, without local fields or spin–orbit coupling. The free electrons' damping isn't calculated, but taken as 0.1 eV. The transitions between bands are smeared by 0.1 eV, and their lifetimes, which would smooth peaks and dips, are left out.", "A reflectance is a flat surface's at normal incidence, and the colour is that of its mirror reflection in daylight. They and ε are means over polarisations. The film is free-standing and has that mean ε, and the sunlight is AM1.5G. The sphere is far smaller than the wavelength, and a value for a range is a mean over photon energy. The dip is the lowest clear local minimum from 390 to 750 nm, and its place is only rough.", "The lowest plasmon is taken as the first energy at which ε₁ rises through zero with an ε₂ under 2, or under 5 if that zero is sharp. The strongest peak of energy loss can lie far higher. Over 8 eV ε₁ often grazes zero, so the plasmon can be many eV wide, and another zero could have counted. Its energy hasn't been tested against measurement."], "structure": {"cell": {"a": 3.848, "c": 15.391}, "sites": [["Ti", "1a", 0, 0, 0], ["Ti", "2g", 0, 0, 0.249], ["Rh", "1c", 0.5, 0.5, 0], ["Rh", "1d", 0.5, 0.5, 0.5], ["Rh", "2h", 0.5, 0.5, 0.2457], ["Rh", "4i", 0, 0.5, 0.1229], ["Rh", "4i", 0, 0.5, 0.3677], ["Sn", "1b", 0, 0, 0.5]], "relaxed_in": "r²SCAN", "starting_structure": "a guess, made by putting other elements into another crystal's structure, and relaxing or resizing it with learned potentials"}, "values": {"unscreened_plasma_energy_of_free_electrons_eV": 4.59, "least_unscreened_plasma_energy_over_polarisations_eV": 3.71, "polarisation_of_plasmon_and_onset": "across c", "lowest_plasmon_eV": 10.01, "interband_onset_eV": null, "reflectance_percent": {"450 nm": 68, "550 nm": 64, "633 nm": 66, "650 nm": 66}, "permittivity_at_633_nm": {"ε1": -5.5, "ε2": 38}, "dip_in_reflectance": {"wavelength_nm": 530, "reflectance_percent": 63}, "interband_ε2": {"0.5 eV": 66, "0.75 eV": 53, "1 eV": 59, "1.25 eV": 55, "1.5 eV": 45, "2 eV": 37, "3 eV": 25, "5 eV": 7.1}, "plasmonic_quality_−ε1/ε2_at_633_nm": 0.14, "colour_CIELAB": {"L*": 84, "a*": 2, "b*": -3, "C*": 3}, "sunlight_absorbed_by_an_opaque_piece_percent": 32, "daylight_through_a_10_nm_film_percent": 11, "width_of_hyperbolic_range_eV": 0.0, "absorption_of_a_small_sphere_in_water_um2_per_um3": {"400 to 700 nm": 7.6, "700 to 1350 nm": 2.8}, "mean_interband_ε2_from_800_to_2500_nm": 55}, "ground_state": {"method": "r²SCAN", "program": "dft", "energy_above_hull_meV_per_atom": 2, "magnetic_order": "none"}, "notes_on_the_results": {"notes": ["The free electrons' plasma energy is 4.59 eV (5.0 across c and 3.7 along c). The plasmon is given for light polarised across c, where the crystal conducts best. That polarisation's ε₁ first rises through zero at 0.81 eV, but with an ε₂ of 55 that is too damped to count as a plasmon. The lowest zero that is sharp, or has little loss, is the plasmon at 10.01 eV.", "For light polarised across c, the ε₂ of the transitions between bands is already over 1 at 0.3 eV, the lowest energy that is looked at, so no onset is given. A clear window, in which it stays under 1 just above the plasmon, is looked for only where the plasmon lies under 5 eV.", "The absorption of a small sphere of it in water has no strong, clear peak between 0.5 and 5 eV, but rises to 67 μm² per μm³ by 5 eV. The sphere's plasmon needs ε₁ near −3.5 and a small ε₂.", "From 1.44 eV to 1.76 eV, ε₁ is negative for one polarisation and positive for another, and that is the widest of several such stretches. But to count as hyperbolic it has to be larger in size than ε₂ in both, and no such range is 0.05 eV wide. Within that stretch it comes nearest at 1.64 eV, where ε is 4.4 + 44i across c and −6.4 + 47i along c."]}, "run_times": {"this_property": ["r²SCAN single point with independent-particle optics (16 atoms, 256 k-points, 128-point k-mesh for the optics, 277 bands, k·p interpolation between the k-points): 7.9 min on 4 vCPUs (Intel Xeon)."]}}